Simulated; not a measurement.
{"formula": "BaCaAs2", "space_group": "P-62m", "property": "Seebeck coefficient against doping and temperature", "of": {"carriers": "holes"}, "method": {"name": "Boltzmann equation at a constant relaxation time, on HSE06's bands with spin–orbit coupling, as our own script fitted them to its levels and r²SCAN's", "program": "The DFT code and BoltzTraP2 26.3.1", "known_error": "In our tests on 16 doped crystals with gaps under 1 eV in r²SCAN, it missed 66 measured coefficients by 20 μV/K in the median, and nine in ten by under 70."}, "notes": ["BoltzTraP2 interpolated the bands from 227 k-points that symmetry leaves distinct, and misses further points near the edges by about 1 meV.", "The undoped values hang on the gap, and the coefficient above all on the assumption that electrons and holes have the same relaxation time. At 300 K they hold only for a perfect crystal, since a real one's defects can outnumber so few carriers.", "Each mass is that of one parabolic band with as many holes and the same conductivity or Seebeck coefficient. Those are of the holes alone, and count the undoped crystal's own among them.", "The values without an axis are for grains of all orientations side by side.", "While one sign of carrier conducts, the coefficient depends on how the relaxation time changes with energy, and not on its length. The second set of values has scattering in proportion to the density of states, which in doped crystals missed measurements by more, nearly always falling short, and sometimes had the wrong sign.", "Doping only moves the Fermi level in the static crystal's bands, which is crude at 10²¹ per cm³. Phonon drag and polarons are left out, and whether the crystal can be so doped or so heated isn't calculated."], "caution": "Some of these results are doubtful; see the notes after them.", "values": {"net_doping_per_cm3": [1e+18, 1e+19, 1e+20, 1e+21], "seebeck_coefficient_microvolt_per_K": {"300 K": [431, 238, 89, 38], "600 K": [93, 331, 169, 69], "900 K": [-224, 41, 224, 95]}, "seebeck_coefficient_with_scattering_by_density_of_states_microvolt_per_K": {"300 K": [375, 186, 43, -26], "600 K": [188, 263, 92, -22], "900 K": [-168, 55, 134, -4]}, "seebeck_coefficient_by_axis_microvolt_per_K": {"a": {"300 K": [431, 239, 89, 35], "600 K": [486, 341, 169, 66], "900 K": [391, 380, 230, 92]}, "c": {"300 K": [431, 238, 88, 42], "600 K": [-135, 320, 168, 72], "900 K": [-349, -141, 216, 98]}}, "conductivity_over_relaxation_time_1e18_per_ohm_m_s": {"300 K": [0.045, 0.44, 3.9, 25], "600 K": [0.076, 0.39, 3.6, 22], "900 K": [0.67, 0.62, 2.9, 18]}, "conductivity_over_relaxation_time_by_axis_1e18_per_ohm_m_s": {"a": {"300 K": [0.036, 0.36, 3.2, 21], "600 K": [0.042, 0.32, 2.9, 18], "900 K": [0.17, 0.32, 2.4, 15]}, "c": {"300 K": [0.061, 0.6, 5.4, 35], "600 K": [0.14, 0.54, 4.8, 30], "900 K": [1.7, 1.2, 4.0, 25]}}, "undoped_seebeck_coefficient_microvolt_per_K": {"300 K": -430, "600 K": -294, "900 K": -249}, "undoped_seebeck_coefficient_with_scattering_by_density_of_states_microvolt_per_K": {"300 K": -225, "600 K": -136, "900 K": -194}, "undoped_seebeck_coefficient_by_axis_microvolt_per_K": {"a": {"300 K": 569, "600 K": 451, "900 K": 386}, "c": {"300 K": -688, "600 K": -454, "900 K": -362}}, "undoped_conductivity_over_relaxation_time_1e18_per_ohm_m_s": {"300 K": 0.00028, "600 K": 0.08, "900 K": 0.7}, "undoped_conductivity_over_relaxation_time_by_axis_1e18_per_ohm_m_s": {"a": {"300 K": 8.6e-05, "600 K": 0.021, "900 K": 0.16}, "c": {"300 K": 0.00067, "600 K": 0.2, "900 K": 1.8}}, "undoped_carriers_of_each_sign_per_cm3": {"300 K": 1800000000000000.0, "600 K": 5.8e+17, "900 K": 5.6e+18}, "fermi_level_below_the_valence_band_top_eV": {"300 K": [-0.06, 0.0, 0.11, 0.35], "600 K": [-0.18, -0.07, 0.08, 0.32], "900 K": [-0.21, -0.15, 0.02, 0.28]}, "conductivity_mass_in_electron_masses": {"300 K": [0.63, 0.64, 0.72, 1.1], "600 K": [0.72, 0.73, 0.79, 1.3], "900 K": [0.9, 0.9, 0.97, 1.5]}, "seebeck_mass_in_electron_masses": {"300 K": [0.61, 0.62, 0.67, 1.3], "600 K": [0.7, 0.71, 0.78, 1.2], "900 K": [0.84, 0.85, 0.9, 1.1]}, "highest_power_factor_over_relaxation_time_1e10_W_per_m_K2_s": {"300 K": 3.8, "600 K": 12, "900 K": 20}, "doping_at_that_power_factor_per_cm3": {"300 K": 4e+20, "600 K": 4e+20, "900 K": 4e+20}, "seebeck_coefficient_at_that_power_factor_microvolt_per_K": {"300 K": 54, "600 K": 99, "900 K": 141}, "with_a_coefficient_of_at_least_100_microvolt_per_K": {"highest_power_factor_over_relaxation_time_1e10_W_per_m_K2_s": {"300 K": 3.2, "600 K": 12}, "doping_at_that_power_factor_per_cm3": {"300 K": 5e+19, "600 K": 4e+20}, "seebeck_coefficient_at_that_power_factor_microvolt_per_K": {"300 K": 128, "600 K": 101}}, "gap_of_these_bands_eV": 0.46}, "structure": {"cell": {"a": 8.212, "c": 6.367}, "sites": [["Ba", "3f", 0.3598, 0, 0], ["Ca", "3g", 0.6858, 0, 0.5], ["As", "2e", 0, 0, 0.2081], ["As", "4h", "1/3", "2/3", 0.3069]], "relaxed_in": "r²SCAN+rVV10", "starting_structure": "a calculated one from the Open Quantum Materials Database"}, "ground_state": {"method": "r²SCAN+rVV10", "program": "dft", "energy_above_hull_meV_per_atom": 36, "magnetic_order": "none"}, "notes_on_the_results": {"notes": ["The bands are r²SCAN's, corrected by a fit to HSE06's own levels at 34 k-points. Near the edges the fit misses a point that is left out of it by about 2 meV, on average.", "The bands have a gap of 0.46 eV, against a gap of 0.16 eV in r²SCAN with spin–orbit coupling. HSE06 was made self-consistent on a thin k-mesh, which can widen a narrow gap by about 0.05 eV.", "Within 0.3 eV of their top, the valence bands have maxima at Γ (one valley) and at Γ (one valley, 0.19 eV lower).", "The undoped crystal's own electrons and holes change the coefficient by 10 μV/K or more up to 10¹⁹ per cm³ at 600 K and up to 10¹⁹ at 900 K, and the second set's often at heavier doping and lower temperature too. Those values, of which some even have their sign reversed, hang on the gap, and on giving electrons and holes the same relaxation time.", "The highest power factor is sought among the dopings of 10¹⁷ to 10²¹ per cm³ that give the coefficient the carriers' own sign, and leave the Fermi level within 0.5 eV of the gap. At 300 and 600 K its coefficient is under 100 μV/K in size, so the carriers' own conduction of heat would leave a poor thermoelectric.", "The remaining notes are on the crystal's structure and ground state.", "Another structure of this formula, one from OQMD in space group P-6m2, lies 34 meV per atom below the crystal.", "In r²SCAN+rVV10, a gap as narrow as this crystal's is often half the real one, or less."]}, "run_times": {"this_property": ["r²SCAN single point, 2 runs (12 atoms): 10 s (36 k-points) and 20 s (150 k-points) on 4 vCPUs (AMD EPYC).", "r²SCAN single point with band energies (12 atoms, 80 k-points, bands at 64 k-points): 15 s on 16 vCPUs (AMD EPYC).", "r²SCAN single point with band energies (12 atoms, 80 k-points, bands at 21 k-points): 28 s on 4 vCPUs (AMD EPYC).", "r²SCAN+SOC single point with band energies, 6 runs (12 atoms, 80 k-points): from 17 s (bands at 4 k-points) to 76 s (bands at 73 k-points) on 16 vCPUs (Intel Xeon), summing to 4.7 min.", "Gaussian-process model of a hybrid's correction to the bands, 3 runs: 1 to 2 s each on 4 vCPUs (Intel Xeon), summing to 5 s.", "HSE06+SOC single point with band energies, 2 runs (12 atoms, 12 k-points, light settings): 7.2 min (bands at 12 k-points) and 7.5 min (bands at 18 k-points) on 32 vCPUs (Intel Xeon).", "BoltzTraP2, band interpolation and Boltzmann transport (12 atoms, 18 bands, 227 irreducible k-points): 8 s on 4 vCPUs (Intel Xeon).", "BoltzTraP2, band interpolation and search for valleys (12 atoms, 18 bands, 227 irreducible k-points): 6 s on 4 vCPUs (Intel Xeon).", "Together these used 9.2 vCPU-hours."]}}